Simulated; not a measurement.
{"formula": "Ca2MnTiO6", "space_group": "P2_1/c", "property": "altermagnetism and spin splitting", "method": {"name": "r²SCAN+U (U = 1.7 eV on Mn and 1.4 eV on Ti)", "program": "dft", "known_error": "Its classing of a given order agreed with a second analysis for all 137 antiferromagnets in our tests, and r²SCAN overstated the largest splitting by 40% in the one metal that we set against photoemission (Yang et al., arXiv:2405.12575)."}, "notes": ["These values belong to the calculated collinear order, which may well not be the real one, and another order would have others.", "A mean splitting is over a k-mesh with points where symmetry allows no splitting, which in our tests made it typically 5% too low, and can hide most of a small one.", "The remaining notes are on the crystal's structure and ground state.", "In our tests on oxides, the gap in r²SCAN with a U missed measured ones by 0.5 eV on average, and was about as often too wide as too narrow.", "r²SCAN+U can choose the wrong magnetic order, or give one to a crystal that really has none."], "caution": "The crystal's structure or ground state is in some doubt; see the notes after the results.", "structure": {"cell": {"a": 5.31, "b": 5.363, "c": 9.209, "beta": 125.12}, "sites": [["Ca", "4e", 0.2421, 0.0378, 0.7495], ["Mn", "2a", 0, 0, 0], ["Ti", "2d", 0.5, 0, 0.5], ["O", "4e", 0.1715, 0.2159, 0.4635], ["O", "4e", 0.2472, 0.7094, 0.4631], ["O", "4e", 0.3167, 0.0146, 0.2464]], "relaxed_in": "r²SCAN+U (U = 1.7 eV on Mn and 1.4 eV on Ti)", "starting_structure": "a calculated one from the Materials Project"}, "values": {"is_altermagnet": true, "largest_spin_moment_within_a_sphere_μB": 2.56, "wave_type": "d", "mean_splitting_in_the_top_1_eV_of_filled_states_eV": 0.023, "mean_splitting_in_the_bottom_1_eV_of_empty_states_eV": 0.01, "largest_splitting_in_those_filled_states_eV": 0.155, "is_clearly_below_other_sorts_of_order": false, "best_other_order_less_best_altermagnet_meV_per_magnetic_atom": 0.4}, "ground_state": {"method": "r²SCAN+U", "program": "dft", "energy_above_hull_meV_per_atom": 0, "magnetic_order": "antiferromagnetic"}, "notes_on_the_results": {"notes": ["In the calculated order, spins are parallel out to 5.31 Å, and opposed in all of the Mn–Mn pairs at 5.33 Å and in none at 5.36 Å. The real crystal's pattern can be another.", "It is an altermagnet, of d-wave type. No translation or inversion takes one spin's atoms to the other's, but a twofold screw rotation does. So the two spins' bands are split, with a sign that changes across two surfaces through Γ. Of the orders that were searched, the best that isn't an altermagnet lies 0.6 meV per Mn higher. That compares the best order of each sort on the structure and k-points of the search's rougher runs, and so leaves out what each gains by relaxing. The two oppose about the same shares of the near pairs of spins, so a list of orders by those shares may show them as one. An order that alternates from cell to cell is no altermagnet. For each of the 7 distinct ways to double the cell, the one that is most like this order was also run, with no atom moved from this order's own relaxed structure. The lowest of those, which alternates across the (110) planes, lies within 0.5 meV per Mn of it, which is too close to rank. The energy that is given for the best other order counts the lowest of the doubled cells too.", "The splittings leave out spin–orbit coupling, and are between each band and the same band of the other spin at its k-point. The largest splitting found in the top 1 eV of the filled states is 0.16 eV, between −0.72 and −0.57 eV from the valence top, at a point near k = (0.1, 0.42, 0.03). Bands are paired in order of energy, which understates a splitting where they cross. Here k is in the reciprocal axes of the conventional cell.", "The remaining notes are on the crystal's structure and ground state.", "In rougher runs, whose k-points may differ, another magnetic order has nearly the lowest one's energy, and a gap in r²SCAN+U that is about 0.4 eV wider."]}, "run_times": {"this_property": ["r²SCAN+U single point, 8 runs (spin-polarised): from 15 s (20 atoms, 96 k-points) to 61 s (40 atoms, 48 k-points) on 16 vCPUs (AMD EPYC), summing to 4.6 min."]}}